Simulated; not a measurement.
{"formula": "Bi2CuSbO6", "space_group": "P2_1/c", "property": "Bader charges", "method": {"name": "r²SCAN, with Bader's analysis of the density", "program": "our DFT code", "known_error": "In our tests on over 100 crystals, our DFT code's and VASP's mean charges of an element differed by 0.01 e in the median, and by about 0.3 e at most, in perchlorates, where our DFT code's match a calculation with all the electrons."}, "notes": ["A Bader charge is not an oxidation state: in a salt it's usually smaller, and in an alloy it also counts how the atoms share the space.", "Our own script averages the atoms' charges, and gives any maximum of the density on a bond between two like atoms of a non-metal or metalloid to those atoms.", "The values leave out spin–orbit coupling.", "The remaining notes are on the crystal's structure and ground state.", "r²SCAN binds monovalent Cu in oxides too weakly against divalent Cu and the metal, by about 0.1 eV for each Cu atom in our test against measurement. So it makes Cu₂O unstable against CuO and Cu, though the real one is stable.", "r²SCAN puts Cu's and Ag's filled d levels too high, so such a compound's gap is typically 0.8 to 1.5 eV too narrow, and can close.", "With spin–orbit coupling a gap in r²SCAN is usually too narrow, so it needn't be nearer the real one than the gap without."], "structure": {"cell": {"a": 5.828, "b": 6.482, "c": 9.003, "beta": 126.53}, "sites": [["Bi", "4e", 0.257, 0.0576, 0.756], ["Cu", "2a", 0, 0, 0], ["Sb", "2d", 0.5, 0, 0.5], ["O", "4e", 0.1549, 0.1194, 0.4582], ["O", "4e", 0.3316, 0.7179, 0.4405], ["O", "4e", 0.362, 0.0478, 0.2347]], "relaxed_in": "r²SCAN", "starting_structure": "a calculated one from the Alexandria database"}, "values": {"mean_charges_e": {"Bi": 1.96, "Cu": 0.73, "Sb": 2.99, "O": -1.27}, "mean_basin_volumes_Å3": {"Bi": 17.7, "Cu": 13.8, "Sb": 9.0, "O": 13.1}}, "ground_state": {"method": "r²SCAN", "program": "our DFT code", "energy_above_hull_meV_per_atom": 99, "magnetic_order": "none"}, "run_times": {"this_property": ["Our DFT code, r²SCAN single point with Bader charges (20 atoms, 150 k-points): 17 s on 16 vCPUs (AMD EPYC)."]}}